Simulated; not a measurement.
{"formula": "Sr6Ag16N", "space_group": "Im-3m", "property": "relaxed structure and formation energy", "method": {"name": "r²SCAN", "program": "dft", "known_error": "On alloys and other crystals with few anions or none in our tests, it missed measured formation enthalpies by 0.05 eV per atom and volumes by 1.5% on average. Its competing phases and elements may have used any of our builds. Put on one zero, their energies agreed within 0.13 meV per atom in nine of ten, but about one magnetic run in fifty ended in another state."}, "notes": ["A learned potential took the relaxation's first steps, and DFT finished it. No distortion of lower symmetry was looked for, except any that an order of spins or orbitals brings, so the crystal may be unstable against one.", "The hull is built from a list of measured and predicted phases of these elements, in the same method. Most of those were relaxed by a learned potential and then loosely by DFT, which in a few left the potential's cell as it was.", "In our tests the cohesive energies of 22 transition metals missed by 0.4 eV per atom on average, and a compound carries its elements' errors in proportion.", "The states at the Fermi level are averaged over about 0.1 eV.", "A label such as Ag1 counts that element's sites, in the structure's order.", "The formation energy is relative to fcc Sr (ferromagnetic in r²SCAN, unlike the real metal; the moments lower that metal by about 8 meV per Sr atom), fcc Ag and N₂ molecules.", "Our list of phases has no other structure of this formula, so none was compared."], "structure": {"cell": {"a": 10.045}, "sites": [["Sr", "12e", 0.263, 0, 0], ["Ag", "8c", 0.25, 0.25, 0.25], ["Ag", "24h", 0, 0.339, 0.339], ["N", "2a", 0, 0, 0]], "relaxed_in": "r²SCAN", "before_relaxation": {"source": "a guess, made by putting other elements into another crystal's structure, and relaxing or resizing it with learned potentials", "space_group": "Im-3m", "cell": {"a": 10.029}, "sites": [["Sr", "12e", 0.2633, 0, 0], ["Ag", "8c", 0.25, 0.25, 0.25], ["Ag", "24h", 0, 0.3406, 0.3406], ["N", "2a", 0, 0, 0]]}}, "values": {"formation_energy_eV_per_atom": -0.285, "energy_above_hull_meV_per_atom": 0, "cohesive_energy_eV_per_atom": 2.96, "band_gap_eV": 0.0, "states_at_fermi_level_per_eV_per_atom": 0.3, "unenhanced_sommerfeld_coefficient_mJ_per_K2_per_mol_of_atoms": 0.71, "density_g_per_cm3": 7.42, "volume_Å3_per_atom": 22.04, "magnetic_order": "none", "dimensions_of_bonding": 3, "is_polar": false, "nearest_neighbours_Å": {"Sr–N": 2.64, "Ag–Ag": 2.81}, "neighbours": {"Sr": "1 N at 2.64 Å and 12 Ag (4 at 3.30, 4 at 3.49 and 4 at 3.55 Å)", "Ag1": "6 Ag at 2.81 Å and 6 Sr at 3.55 Å [icosahedron]", "Ag2": "8 Ag (2 at 2.81, 4 at 2.90 and 2 at 3.23 Å) and 4 Sr (2 at 3.30 and 2 at 3.49 Å)", "N": "6 Sr at 2.64 Å [NSr₆ octahedron]"}, "shortest_distances_of_other_pairs_Å": {"Sr–Sr": 3.74}, "lowest_mixture_of_other_formulas": [{"formula": "SrAg5", "space_group": "P6/mmm", "share_of_atoms": 0.522, "formation_energy_eV_per_atom": -0.181, "structure_is_from": "the Materials Project"}, {"formula": "SrAg2", "space_group": "Imma", "share_of_atoms": 0.391, "formation_energy_eV_per_atom": -0.287, "structure_is_from": "the Materials Project"}, {"formula": "SrN", "space_group": "C2/m", "share_of_atoms": 0.087, "formation_energy_eV_per_atom": -0.679, "structure_is_from": "the Materials Project"}], "energy_above_that_mixture_meV_per_atom": -19}, "notes_on_the_results": {"notes": ["The relaxed crystal is itself among the listed phases, one built by analogy with a form of Ca₆Ag₁₆N.", "No lower state came from starting with parallel spins."]}, "run_times": {"relaxation_and_ground_state": ["The learned potential PET-MAD, first guess at the structure, which DFT may not use (23 atoms): 8 s on 4 vCPUs (AMD EPYC).", "r²SCAN single point, 4 runs (23 atoms): from 13 s (3×3×3 k-mesh, spin-polarised) to 19 s (4×4×4 k-mesh, light settings) on 4 vCPUs, summing to 62 s.", "r²SCAN single point (23 atoms, 6×6×6 k-mesh): 32 s on 16 vCPUs (Intel Xeon).", "r²SCAN relaxation (23 atoms, 5×5×5 k-mesh, 5 steps): 18 s on 16 vCPUs (Intel Xeon).", "r²SCAN single point with band energies (23 atoms, 5×5×5 k-mesh, bands at 29 k-points): 23 s on 16 vCPUs (Intel Xeon).", "Together these used 24 vCPU-minutes."]}}